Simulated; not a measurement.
{"formula": "MnRhO4", "space_group": "I4_1md", "property": "optical response and colour of a metal", "method": {"name": "r²SCAN+U (U = 1.7 eV on Mn)", "program": "dft", "known_error": "In our tests on 21 metals, its reflectance near 633 nm missed the measured one by 4 percentage points in the median, but by 19 to 28 in copper, TiN and AuAl₂, and in an earlier test by 38 in VN."}, "notes": ["The spectrum is that of independent particles, without local fields or spin–orbit coupling. The free electrons' damping isn't calculated, but taken as 0.1 eV. The transitions between bands are smeared by 0.1 eV, and their lifetimes, which would smooth peaks and dips, are left out.", "A reflectance is a flat surface's at normal incidence, and the colour is that of its mirror reflection in daylight. They and ε are means over polarisations. The film is free-standing and has that mean ε, and the sunlight is AM1.5G. The sphere is far smaller than the wavelength, and a value for a range is a mean over photon energy. The dip is the lowest clear local minimum from 390 to 750 nm, and its place is only rough.", "These are the figures of the magnetic order that is given, and can change much with that order. The plasma energy and colour can be far off if the moments are false.", "The lowest plasmon is taken as the first energy at which ε₁ rises through zero with an ε₂ under 2, or under 5 if that zero is sharp. The strongest peak of energy loss can lie far higher. Over 8 eV ε₁ often grazes zero, so the plasmon can be many eV wide, and another zero could have counted. Its energy hasn't been tested against measurement.", "The remaining notes are on the crystal's structure and ground state.", "r²SCAN+U can choose the wrong magnetic order, or give one to a crystal that really has none."], "caution": "The crystal's structure or ground state is in some doubt; see the notes after the results.", "values": {"unscreened_plasma_energy_of_free_electrons_eV": 1.17, "least_unscreened_plasma_energy_over_polarisations_eV": 0.92, "polarisation_of_plasmon_and_onset": "across c", "lowest_plasmon_eV": 9.6, "interband_onset_eV": null, "reflectance_percent": {"450 nm": 29, "550 nm": 32, "633 nm": 33, "650 nm": 33}, "permittivity_at_633_nm": {"ε1": 8.4, "ε2": 8.0}, "dip_in_reflectance": {"wavelength_nm": 430, "reflectance_percent": 29}, "interband_ε2": {"0.5 eV": 15, "0.75 eV": 13, "1 eV": 11, "1.25 eV": 7.5, "1.5 eV": 7.4, "2 eV": 8.0, "3 eV": 6.4, "5 eV": 9.4}, "colour_CIELAB": {"L*": 63, "a*": 1, "b*": 4, "C*": 4}, "sunlight_absorbed_by_an_opaque_piece_percent": 66, "daylight_through_a_10_nm_film_percent": 47, "width_of_hyperbolic_range_eV": 0.0, "absorption_of_a_small_sphere_in_water_um2_per_um3": {"400 to 700 nm": 11, "700 to 1350 nm": 6.0}, "mean_interband_ε2_from_800_to_2500_nm": 11}, "structure": {"cell": {"a": 6.297, "c": 5.968}, "sites": [["Mn", "4a", 0, 0, 0], ["Rh", "4a", 0, 0, 0.5006], ["O", "8b", 0, 0.196, 0.2401], ["O", "8b", 0, 0.1943, 0.7579]], "relaxed_in": "r²SCAN+U (U = 1.7 eV on Mn)", "starting_structure": "a calculated one from the Alexandria database"}, "ground_state": {"method": "r²SCAN+U", "program": "dft", "energy_above_hull_meV_per_atom": 22, "magnetic_order": "ferrimagnetic"}, "notes_on_the_results": {"notes": ["The free electrons' plasma energy is 1.17 eV (1.3 across c and 0.9 along c). The plasmon is given for light polarised across c, where the crystal conducts best. That polarisation's ε₁ first rises through zero at 0.21 eV, but with an ε₂ of 21 that is too damped to count as a plasmon. The lowest zero that is sharp, or has little loss, is the plasmon at 9.60 eV.", "Up to 8 eV, the mean ε₂ of the transitions between bands has local peaks of 16 at 0.6 eV and 10 at 5.2 eV. For light polarised across c, the ε₂ of the transitions between bands is already over 1 at 0.3 eV, the lowest energy that is looked at, so no onset is given. A clear window, in which it stays under 1 just above the plasmon, is looked for only where the plasmon lies under 5 eV.", "At 633 nm, by axis, ε is 5.8 + 6.8i across c and 14 + 10i along c. Depending on the polarisation, it reflects 29% across c and 40% along c, a contrast of 10 points by the unrounded values.", "Between 0.5 and 5 eV, a small sphere of it in water absorbs with its most prominent peak at 1.16 eV, where its cross-section for each volume is 6.2 μm² per μm³ and ε is 5.9 + 6.6i for the polarisation that absorbs most. By 5 eV that cross-section has risen further, to 35. The sphere's plasmon needs ε₁ near −3.5 and a small ε₂.", "From 5.81 eV to 6.12 eV, ε₁ is negative for one polarisation and positive for another, and that is the widest of several such stretches. But to count as hyperbolic it has to be larger in size than ε₂ in both, and no such range is 0.05 eV wide. Within that stretch it comes nearest at 6.03 eV, where ε is −0.39 + 7.0i across c and 0.62 + 11i along c.", "The remaining notes are on the crystal's structure and ground state.", "The crystal comes out as a metal with its U, which suits insulators: a U favours moments, and an order of charges or orbitals that would open a gap can be missed.", "The ground state leaves out spin–orbit coupling, which is strong on Rh, and can change or remove the moments, and with them the order and any gap."]}, "run_times": {"this_property": ["r²SCAN+U single point with independent-particle optics (12 atoms, 9×9×9 k-mesh, 121 bands, k·p interpolation between the k-points, spin-polarised): 67 s on 16 vCPUs (AMD EPYC)."]}}